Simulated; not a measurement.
{"formula": "CoS", "space_group": "P4/nmm", "property": "magnetocrystalline anisotropy and orbital moments", "method": {"name": "r²SCAN with spin–orbit coupling, in the projected form, by second variation, summed by tetrahedra", "program": "dft", "known_error": "On 20 ferromagnetic metals in our tests, given their measured structures and orders, it had the measured easy direction for 16 and the anisotropy constant within a factor of two for 10, but another order can reverse its sign. r²SCAN has no unique form for spins that can tilt. On 60 random magnets with small cells, in the DFT code but with smearing, older PAW data and coarser k-meshes, the spin–orbit part in its multicollinear form, which we trust less, differed from the projected form's by a median of 21%, and had the other sign for 6. In the projected form, second variation came within 10% of self-consistent runs for 56 of the 58 of those that had both."}, "notes": ["These values belong to the calculated collinear order, which may well not be the real one, and another order would have others.", "The anisotropy is for 0 K, and includes the dipolar energy. We haven't tested the orbital moments against measurements.", "The remaining notes are on the crystal's structure and ground state.", "Without a U, r²SCAN+rVV10 can turn an insulating sulfide or selenide with moments into a metal, as r²SCAN did GaV₄S₈ in our tests, though most such metals had no gap in HSE06 either.", "r²SCAN+rVV10 can give a metal moments that are too large, or that the real one lacks, and can choose the wrong order."], "caution": "The crystal's structure or ground state is in some doubt; see the notes after the results.", "values": {"anisotropy_constant_MJ_per_m3": -0.59, "anisotropy_energy_meV_per_magnetic_atom": -0.12, "easy_plane_at_right_angles_to": "c", "direction_is_clear_of_the_k_point_error": true, "orbital_moments_μB": {"spins along c": {"Co": -0.006, "S": 0.004}, "spins along a": {"Co": 0.002, "S": 0.002}}}, "structure": {"origin_choice": 2, "cell": {"a": 3.606, "c": 4.82}, "sites": [["Co", "2a", 0.75, 0.25, 0], ["S", "2c", 0.25, 0.25, 0.2455]], "relaxed_in": "r²SCAN+rVV10", "starting_structure": "a calculated one from the Alexandria database"}, "ground_state": {"method": "r²SCAN+rVV10", "program": "dft", "energy_above_hull_meV_per_atom": 134, "magnetic_order": "antiferromagnetic", "kind_of_order_is_decided_in_this_method": false}, "notes_on_the_results": {"notes": ["In the calculated order, spins are parallel out to 3.61 Å, and opposed in all of the Co–Co pairs at 4.82 Å and in none at 5.10 Å. The real crystal's pattern can be another.", "Spin–orbit coupling is added to the collinear state by second variation. In r²SCAN the spin moments within atomic spheres are Co ±0.53 μB.", "The spins lie in the plane at right angles to c. Along c they cost 0.115 meV per magnetic atom more, so K = −0.59 MJ/m³, to within about 0.04 from the k-points and how they are summed.", "In meV per magnetic atom, the energy along a less that along c is made of −0.108 from spin–orbit coupling in second variation with smearing, −0.002 from removing the smearing and −0.006 from the dipolar fields between the atoms (without a sample's shape). Half the change in each element's spin–orbit energy is Co −0.113, S +0.007. That splits what two elements cause together equally between them, and would add up to the first part if second order were exact.", "Orbital moments are means over a site's atoms, projected on orthogonalised (Löwdin) atomic orbitals, in second variation, and positive where parallel to the atom's spin.", "The dipolar part is summed over the spin density of the run without spin–orbit coupling. It leaves out each atom's field on itself, taking an atom to be all the points that lie nearest to it.", "In its projected form, r²SCAN sees the spin density only along the direction that is being tested, so a tilt of the spins away from that direction has no exchange field.", "The finest k-mesh has 7,776 points. The directions' energies are summed on it by tetrahedra, which have no smearing but converge more slowly with the k-mesh. The density, the spin and orbital moments and the elements' shares have a Gaussian smearing of 0.1 eV. The PAW data and the cutoff, of 561 eV, are the defaults of the DFT code.", "The remaining notes are on the crystal's structure and ground state.", "The crystal's relaxation began in space group P2_1/m with 4 atoms in the primitive cell, and ended within 0.03 Å of the higher symmetry of space group P4/nmm.", "The crystal lies 134 meV per atom above another structure of this formula, one from our own calculations in space group F-43m.", "The magnetic order is undecided, since the lowest states are too close to rank with confidence."]}, "run_times": {"this_property": ["r²SCAN single point (8 atoms, 288 k-points, spin-polarised): 20 s on 4 vCPUs (Intel Xeon).", "NumPy and SciPy, dipolar sum over the spin density: 5 s on 4 vCPUs (Intel Xeon).", "r²SCAN single point with force-theorem magnetic anisotropy, continued from the converged state, 2 runs (8 atoms, 288 k-points, spin-polarised): 2.9 min (2,304-point k-mesh for the non-self-consistent bands) and 6.0 min (7,776-point k-mesh for the non-self-consistent bands) on 4 vCPUs (Intel Xeon).", "Together these used 37 vCPU-minutes."]}}